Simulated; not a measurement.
{"formula": "MnFeRh4Ga2", "space_group": "P4/mmm", "property": "plasma frequency and Fermi velocity", "method": {"name": "r²SCAN", "program": "The DFT code and BoltzTraP2 26.3.1", "known_error": "In our tests on 28 metals, its plasma frequencies missed the measured ones by 13% in the median and were mostly too high, most of all in the magnets Fe and FeSn, at 1.7 and 2.6 times the measured."}, "notes": ["BoltzTraP2 interpolated the bands from 189 irreducible k-points. The sums over the Fermi surface are at 300 K, without spin–orbit coupling. The plasma frequency is Drude's, unscreened. All electrons are taken to have one mean free path λ, which isn't calculated. Correlations that make electrons heavier are left out.", "These are the figures of the magnetic order that is given, and can change much with that order.", "The remaining notes are on the crystal's structure and ground state.", "r²SCAN can give a metal moments that are too large, or that the real one lacks, and can choose the wrong order."], "values": {"plasma_frequency_eV": 4.03, "rms_fermi_velocity_1e5_m_per_s": 8.34, "resistivity_times_mean_free_path_1e-16_ohm_m2": 26.9, "lowest_plasma_frequency_eV": 3.92, "highest_plasma_frequency_eV": 4.08, "resistivity_times_mean_free_path_along_best_axis_1e-16_ohm_m2": 25.8, "resistivity_times_mean_free_path_along_worst_axis_1e-16_ohm_m2": 29.6, "spin_polarisation_of_current_percent": 85}, "structure": {"cell": {"a": 4.244, "c": 6.006}, "sites": [["Mn", "1a", 0, 0, 0], ["Fe", "1d", 0.5, 0.5, 0.5], ["Rh", "4i", 0, 0.5, 0.2544], ["Ga", "1b", 0, 0, 0.5], ["Ga", "1c", 0.5, 0.5, 0]], "relaxed_in": "r²SCAN", "starting_structure": "a calculated one from the Open Quantum Materials Database"}, "ground_state": {"method": "r²SCAN", "program": "dft", "energy_above_hull_meV_per_atom": 0, "magnetic_order": "ferromagnetic"}, "notes_on_the_results": {"notes": ["The plasma frequency is 4.08 eV in the ab plane and 3.92 along c, with a root mean square of 4.03.", "The resistivity times λ is 25.8 × 10⁻¹⁶ Ω m² in the ab plane and 29.6 along c, with a harmonic mean of 26.9.", "The mean plasma frequency is 3.87 eV for the majority spin and 1.10 eV for the minority spin, which add in squares. In these sums the two spins have 0.08 and 0.04 states per eV and atom, with root-mean-square velocities of 9.65 and 4.10 × 10⁵ m/s. With one relaxation time, the current's spin polarisation is 85%, in favour of the majority spin."]}, "run_times": {"this_property": ["r²SCAN single point with band energies, 3 runs (8 atoms, 768 k-points, spin-polarised): from 13 s (bands at 75 k-points) to 24 s (bands at 320 k-points) on 16 vCPUs (AMD EPYC), summing to 50 s.", "BoltzTraP2, band interpolation and Boltzmann transport, 2 runs (8 atoms): 16 s (12 bands, 189 irreducible k-points) and 19 s (11 bands, 75 irreducible k-points) on 4 vCPUs (AMD EPYC).", "Together these used 16 vCPU-minutes."]}}